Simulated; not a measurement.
{"material": "Al2La", "structure_type": "C15", "space_group": "Fd-3m (227)", "method": "Plane-wave PAW DFT, on a perfect, fully ordered crystal. r²SCAN, PBEsol and RPBE each relaxed it at 0 K within its space group, and searched its primitive cell for a lower electronic or magnetic state. Each keeps its own lattice. The main method is r²SCAN, whose lattice and moments any further method takes, with no such search. Spin–orbit coupling is left out unless it's named. Each film or square line is a flawless single crystal at 295 K, with the bulk's bands, and with walls that are assumed to scatter every electron diffusely. Grain boundaries, liners, surface states and confinement are left out, so the narrowest widths only show that model's limit. It's solved in the relaxation-time approximation, in which each state takes the transport time of the nearest patch of the Fermi surface in the bulk's full Boltzmann solution for scattering by phonons. A mean is over 192 evenly spread orientations, as for long grains in series.", "lab_check": "This model passed its lab check on elemental metals' films. With diffuse faces the main method differed from 16 measured rises in resistivity of thin single-crystal films, of 6 elemental metals and nearly all from one laboratory, by 39% on average (12 too low), where our limit for passing is 50%, and gave about half of the one magnet's. It differed from 12 less certain values by a factor of 1.5 on average. An earlier study of this model missed a stricter limit on more films. Lines are unchecked. No compound has a firm check.", "conventional_cell_by_method": {"r²SCAN": {"a_A": 8.1341}, "PBEsol": {"a_A": 8.0605}, "RPBE": {"a_A": 8.2126}}, "primitive_cell_in_r²SCAN": {"vectors_A": [[0.0, 4.0671, 4.0671], [4.0671, 0.0, 4.0671], [4.0671, 4.0671, 0.0]], "fractional_sites": [["La", 0.5, 0.5, 0.5], ["La", 0.75, 0.75, 0.75], ["Al", 0.125, 0.125, 0.125], ["Al", 0.625, 0.125, 0.125], ["Al", 0.125, 0.625, 0.125], ["Al", 0.125, 0.125, 0.625]]}, "largest_difference_from_a_fuller_solution_on_the_Cartesian_axes_at_5_to_20_nm_percent": {"r²SCAN": 0.2, "PBEsol": 0.2, "RPBE": 0.1, "r²SCAN with spin–orbit coupling": 0.2}, "widths_nm": [2, 3, 4, 5, 7, 10, 15, 20, 30, 50], "mean_resistivity_uohm_cm": {"r²SCAN": {"bulk": 51.3, "film": [92.7, 79.5, 72.6, 68.3, 63.3, 59.6, 56.7, 55.3, 53.9, 52.9], "line": [135.0, 107.0, 93.0, 84.5, 74.8, 67.5, 61.9, 59.1, 56.5, 54.4]}, "PBEsol": {"bulk": 49.9, "film": [88.6, 76.2, 69.6, 65.6, 61.0, 57.5, 54.8, 53.5, 52.3, 51.3], "line": [128.0, 102.0, 88.7, 80.7, 71.6, 64.8, 59.6, 57.1, 54.6, 52.7]}, "RPBE": {"bulk": 56.5, "film": [97.4, 84.2, 77.3, 73.1, 68.2, 64.5, 61.7, 60.3, 59.0, 58.0], "line": [138.0, 111.0, 97.2, 88.9, 79.3, 72.2, 66.7, 64.1, 61.5, 59.4]}, "r²SCAN with spin–orbit coupling": {"bulk": 52.1, "film": [93.8, 80.5, 73.5, 69.2, 64.2, 60.4, 57.5, 56.1, 54.7, 53.6], "line": [136.0, 108.0, 94.1, 85.5, 75.7, 68.4, 62.7, 60.0, 57.3, 55.2]}}, "least_and_most_of_the_orientations_tried_in_r²SCAN_uohm_cm": {"film": {"5 nm": [65.0, 70.5], "10 nm": [57.9, 60.8], "20 nm": [54.5, 55.9]}, "line": {"5 nm": [81.2, 87.1], "10 nm": [65.9, 69.2], "20 nm": [58.4, 60.1]}}, "by_top_face_in_r²SCAN_uohm_cm": {"(001), with the current along [110]": {"film": {"5 nm": 70.5, "10 nm": 60.8, "20 nm": 55.9}, "line": {"5 nm": 83.9, "10 nm": 67.1, "20 nm": 58.9}}, "(001), with the current at right angles to [110]": {"film": {"5 nm": 70.5, "10 nm": 60.8, "20 nm": 55.9}, "line": {"5 nm": 83.9, "10 nm": 67.1, "20 nm": 58.9}}, "(110), with the current along [1-10]": {"film": {"5 nm": 65.0, "10 nm": 57.9, "20 nm": 54.5}, "line": {"5 nm": 83.9, "10 nm": 67.1, "20 nm": 58.9}}, "(110), with the current at right angles to [1-10]": {"film": {"5 nm": 69.1, "10 nm": 60.2, "20 nm": 55.6}, "line": {"5 nm": 86.8, "10 nm": 69.0, "20 nm": 59.9}}, "(111), with the current along [10-1]": {"film": {"5 nm": 67.5, "10 nm": 59.1, "20 nm": 55.1}, "line": {"5 nm": 84.4, "10 nm": 67.5, "20 nm": 59.1}}, "(111), with the current at right angles to [10-1]": {"film": {"5 nm": 67.5, "10 nm": 59.1, "20 nm": 55.1}, "line": {"5 nm": 83.8, "10 nm": 67.0, "20 nm": 58.9}}}, "mean_resistivity_of_a_10_nm_line": {"range_across_methods_as_percent_of_their_mean": 11.0, "over_copper's_in_the_same_functional": {"r²SCAN": 8.31, "PBEsol": 8.07, "RPBE": 8.32, "r²SCAN with spin–orbit coupling": 8.42}}, "mean_resistivity_of_a_5_nm_line": {"range_across_methods_as_percent_of_their_mean": 9.6, "over_copper's_in_the_same_functional": {"r²SCAN": 5.82, "PBEsol": 5.62, "RPBE": 5.76, "r²SCAN with spin–orbit coupling": 5.89}}, "run_times": ["r²SCAN relaxation of the crystal, with a search for lower electronic states, in the DFT code (6 atoms): 32 s on 16 vCPUs (AMD EPYC).", "PBEsol relaxation of the crystal, with a search for lower electronic states, in the DFT code (6 atoms): 29 s on 32 vCPUs (AMD EPYC).", "RPBE relaxation of the crystal, with a search for lower electronic states, in the DFT code (6 atoms): 28 s on 32 vCPUs (AMD EPYC).", "r²SCAN phonons and phonon-limited resistivity, in the DFT code (6 atoms): 357 s on 32 vCPUs (AMD EPYC).", "PBEsol phonons and phonon-limited resistivity, in the DFT code (6 atoms): 259 s on 32 vCPUs (AMD EPYC).", "RPBE phonons and phonon-limited resistivity, in the DFT code (6 atoms): 234 s on 32 vCPUs (Intel Xeon).", "r²SCAN with spin–orbit coupling phonons and phonon-limited resistivity, in the DFT code (6 atoms): 1,573 s on 32 vCPUs (AMD EPYC)."]}